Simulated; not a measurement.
{"formula": "TmMn4Al8", "space_group": "I4/mmm", "property": "relaxed structure and formation energy", "method": {"name": "r²SCAN", "program": "our DFT code", "known_error": "On magnetic metals in our tests, it missed measured formation enthalpies by 0.08 eV per atom and volumes by 2% on average. Its competing phases and elements may have used one too. Put on one zero, their energies agreed within 0.13 meV per atom in nine of ten, but about one magnetic run in fifty ended in another state."}, "notes": ["A learned potential took the relaxation's first steps, and DFT finished it. No distortion of lower symmetry was looked for, except any that an order of spins or orbitals brings, so the crystal may be unstable against one.", "The hull is built from a list of measured and predicted phases of these elements, in the same method. Most of those were relaxed by a learned potential and then loosely by DFT, which in a few left the potential's cell as it was.", "The states at the Fermi level are averaged over about 0.1 eV.", "A label such as Al1 counts that element's sites, in the structure's order.", "Our list of phases has no other structure of this formula, so none was compared.", "Tm is calculated as trivalent, with its 4f electrons held in the core, so their moment and levels are left out. Its PAW file is pslibrary's, regenerated with an added f projector that was set by agreement with VASP.", "Holding 4f in the core leaves false steps in formation energy from one lanthanide to the next. The energy above the hull mostly cancels these steps. A frozen 4f shell overstates the lanthanides' contraction. In our r²SCAN tests against measured cells, insulators' volumes were typically 2% too large with Pr or Nd and 1 to 2% too small with Dy to Tm, against 0.5% too large with Y, La or Lu.", "A non-collinear magnetic order, of which none was calculated, may be lower.", "r²SCAN can give a metal moments that are too large, or that the real one lacks, and can choose the wrong order."], "caution": "Some of these results are doubtful; see the notes after them.", "structure": {"cell": {"a": 8.854, "c": 5.073}, "sites": [["Tm", "2a", 0, 0, 0], ["Mn", "8f", 0.25, 0.25, 0.25], ["Al", "8i", 0.3411, 0, 0], ["Al", "8j", 0.2798, 0.5, 0]], "relaxed_in": "r²SCAN", "before_relaxation": {"source": "a calculated one from the Materials Project", "space_group": "I4/mmm", "cell": {"a": 8.744, "c": 5.144}, "sites": [["Tm", "2a", 0, 0, 0], ["Mn", "8f", 0.25, 0.25, 0.25], ["Al", "8i", 0.3357, 0, 0], ["Al", "8j", 0.2765, 0.5, 0]]}}, "values": {"formation_energy_eV_per_atom": -0.368, "energy_above_hull_meV_per_atom": 0, "band_gap_eV": 0.0, "states_at_fermi_level_per_eV_per_atom": 0.28, "unenhanced_sommerfeld_coefficient_mJ_per_K2_per_mol_of_atoms": 0.66, "density_g_per_cm3": 5.05, "volume_Å3_per_atom": 15.3, "magnetic_order_without_4f_moments": "antiferromagnetic", "kind_of_order_is_decided_in_this_method": true, "net_moment_without_4f_moments_μB_per_formula_unit": 0.0, "dimensions_of_bonding": 3, "is_polar": false, "nearest_neighbours_Å": {"Mn–Mn": 2.54, "Mn–Al": 2.56, "Tm–Al": 3.02}, "neighbours": {"Tm": "12 Al (4 at 3.02 and 8 at 3.20 Å) and 8 Mn at 3.38 Å", "Mn": "2 Mn at 2.54 Å, 8 Al (4 at 2.56 and 4 at 2.68 Å) and 2 Tm at 3.38 Å [icosahedron]", "Al1": "4 Mn at 2.68 Å, 9 Al (5 at 2.75 to 2.85 and 4 at 3.22 Å) and 1 Tm at 3.02 Å", "Al2": "4 Mn at 2.56 Å, 6 Al (2 at 2.75, 2 at 2.76 and 2 at 2.85 Å) and 2 Tm at 3.20 Å [distorted icosahedron]"}, "lowest_mixture_of_other_formulas": [{"formula": "Mn3Al5", "space_group": "I4/mmm", "share_of_atoms": 0.615, "formation_energy_eV_per_atom": -0.283, "structure_is_from": "Alexandria"}, {"formula": "TmAl2", "space_group": "Fd-3m", "share_of_atoms": 0.231, "formation_energy_eV_per_atom": -0.573, "structure_is_from": "the Materials Project"}, {"formula": "MnAl", "space_group": "P4/mmm", "share_of_atoms": 0.154, "formation_energy_eV_per_atom": -0.324, "structure_is_from": "the Materials Project"}], "energy_above_that_mixture_meV_per_atom": -11}, "notes_on_the_results": {"notes": ["The formation energy is relative to hcp Tm (taken without spin, though weak 5d moments would lower it by about 25 meV per atom), antiferromagnetic δ-Mn (lower in r²SCAN than its usual form) and fcc Al.", "The relaxed crystal is itself among the listed phases, one from the Materials Project, and the Materials Project or the COD lists a sample in its space group.", "Against the structure on which the magnetic orders were first compared, the lowest one's relaxation strains the crystal by up to 2.4% and shifts atoms by up to 0.04 Å."]}, "run_times": {"relaxation_and_ground_state": ["The learned potential PET-OMat, first guess at the structure, which DFT may not use (13 atoms): 12 s on 4 vCPUs (AMD EPYC).", "Our DFT code, r²SCAN single point, 6 runs (13 atoms): from 9 s (160 k-points, light settings) to 80 s (500 k-points, spin-polarised) on 4 vCPUs, summing to 2.5 min.", "Our DFT code, r²SCAN single point, 10 runs (spin-polarised): from 9 s (13 atoms, 160 k-points, light settings) to 34 s (52 atoms, 40 k-points, light settings) on 16 vCPUs (AMD EPYC), summing to 3.1 min.", "Our DFT code, r²SCAN relaxation (13 atoms, 180 k-points, spin-polarised, 6 steps): 46 s on 4 vCPUs (AMD EPYC).", "Our DFT code, r²SCAN relaxation, 2 runs (spin-polarised, 6 steps): 20 s (13 atoms, 180 k-points) and 33 s (26 atoms, 90 k-points) on 16 vCPUs (AMD EPYC).", "Our DFT code, r²SCAN single point with band energies (26 atoms, 250 k-points, bands at 69 k-points, spin-polarised): 34 s on 16 vCPUs (AMD EPYC).", "Together these used 87 vCPU-minutes."]}}